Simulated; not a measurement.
{"formula": "Sr2FeAuO6", "space_group": "C2/m", "property": "effective masses", "method": {"name": "r²SCAN+U without spin–orbit coupling or phonons, as the bare bands' conductivity masses, averaged over each edge's carriers at 300 K", "program": "The DFT code and BoltzTraP2 26.3.1", "known_error": "We have no test on magnets, whose masses depend strongly on the functional and the U."}, "notes": ["A carrier's mass is the harmonic mean over directions.", "The distance to the next band is the least at one k-point, among the states within 0.1 eV of the edge.", "Spin–orbit coupling on its heavy atoms can change the masses markedly.", "The moments are held in their order, which a real crystal may have lost at 300 K. Another order, even of nearly the same energy, can halve or double a heavy mass.", "These masses can depend strongly on the U, and with the same U two codes differed by a quarter in one of our tests. Real carriers in such a crystal may hop as small polarons, which are left out.", "The remaining notes are on the crystal's structure and ground state.", "In our tests on oxides, the gap in r²SCAN with a U missed measured ones by 0.5 eV on average, and was about as often too wide as too narrow.", "r²SCAN+U can choose the wrong magnetic order, or give one to a crystal that really has none."], "caution": "Some of these results are doubtful; see the notes after them.", "values": {"electron_mass_mₑ": 0.63, "electron_masses_by_direction_mₑ": {"at 5° from the normal to the bc plane": 0.54, "along b": 0.67, "at 5° from c": 0.72}, "electron_density_of_states_mass_mₑ": 1.0, "effective_density_of_conduction_states_at_300_K_per_cm3": 2.6e+19, "distance_to_the_next_conduction_band_of_its_spin_eV": 0.73, "hole_mass_mₑ": 2.2, "hole_masses_by_direction_mₑ": {"along b": 1.9, "normal to the ab plane": 2.1, "along a": 3.0}, "hole_density_of_states_mass_mₑ": 2.9, "effective_density_of_valence_states_at_300_K_per_cm3": 1.2e+20, "distance_to_the_next_valence_band_of_its_spin_eV": 0.08}, "structure": {"cell": {"a": 9.668, "b": 5.559, "c": 5.653, "beta": 125.79}, "sites": [["Sr", "4i", 0.2501, 0, 0.7536], ["Fe", "2a", 0, 0, 0], ["Au", "2d", 0, 0.5, 0.5], ["O", "4i", 0.2474, 0, 0.3094], ["O", "8j", 0.0341, 0.2484, 0.7862]], "relaxed_in": "r²SCAN+U (U = 2.5 eV on Fe)", "starting_structure": "a calculated one from the Alexandria database"}, "ground_state": {"method": "r²SCAN+U", "program": "dft", "energy_above_hull_meV_per_atom": 73, "magnetic_order": "antiferromagnetic"}, "notes_on_the_results": {"notes": ["The gap of these bands, 0.99 eV, is well under HSE06's, 2.03, but HSE06 can overstate the gaps of such compounds, so either may be the nearer.", "The magnetic cell is twice as large as the crystal's primitive cell. That folds the bands, so the next band can be the same one, brought from another wavevector.", "A check of the slopes at some points suggests that the interpolation makes the holes about 7% too light.", "The remaining notes are on the crystal's structure and ground state.", "The crystal's relaxation began in space group R-3 with 10 atoms in the primitive cell, and didn't keep that symmetry."]}, "run_times": {"this_property": ["r²SCAN+U single point with band energies, 6 runs (20 atoms, 168 k-points, spin-polarised): from 27 s (bands at 1 k-point) to 77 s (bands at 320 k-points) on 16 vCPUs (AMD EPYC), summing to 5.1 min.", "BoltzTraP2, band interpolation and Boltzmann transport (20 atoms, 12 bands, 645 irreducible k-points): 15 s on 4 vCPUs (AMD EPYC).", "Together these used 83 vCPU-minutes."]}}